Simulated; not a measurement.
{"material": "amorphous SiO₂/largely crystalline HfO₂ with an oxide layer of 50% Tc and 50% Yb", "family": "dipole layers between amorphous silica and largely crystalline hafnia", "design": {"dopant": "Tc", "codopant": "Yb", "share": 50}, "added_cations_1e14_per_cm2": {"Tc": 3.63, "Yb": 3.63}, "method": "Learned potentials made this structure. NEP89 quenched the two films, and PET-MAD relaxed them, and then, with every mass set to 25 u, melted the middle of the stack at 5000 K, held it at 3200 K for 4.5 ps, cooled it to 1400 K in 9 ps and then to 100 K, and relaxed it. r²SCAN in VASP at 420 eV (PAW, Γ point, dipole correction) then relaxed it for up to 12 steps, towards 0.12 eV/Å. Atoms tagged 0 stayed where the potentials put them, and those tagged 2 moved as one body. A threshold shift is the vacuum step of a blank, which is the same stack with a layer of HfO₂, less this stack's. The learned potential is poor for open 4f shells, so it melted Lu in place of Yb, and only the DFT relaxation tells the two apart. There Yb is trivalent, with its 4f electrons held in the core, so their levels are left out of the gap. In trials with Tc alone, no chain of bonds joined the silica to the hafnia in 8 of 11 cells. The shift of such a cell is that of two separate faces with the oxide between them, and not of a bonded gate stack. Our DFT code has no PAW file of Eu, Gd or Yb with 4f in the core, so VASP calculated these cells. The undoped ones are our DFT code's.", "check_against_measurements": "This method missed its check: for six elements, differences between mean shifts were 0.32 V off, where 0.25 was allowed and predicting no change gives 0.44. That supports a large change's direction, and not its size. The other quantities are unchecked. No measured shift was compared for Tc. No measured shift was compared for Yb.", "limits": "There is no silicon channel, gate metal or fixed charge, and the layer was put at the interface by hand. The potentials have no explicit long-range electrostatics. PET-MAD's energies favour large dipoles more than r²SCAN's do, so it probably exaggerates differences between layers. The slab's free faces can set its gap. The melt's height is fixed by an assumed volume for each oxide, which the added thickness mostly repeats.", "note": "This is one small glass. Its step scatters from glass to glass by 0.6 to 1.2 V, depending on the layer, so only the mean of many is a prediction. A state's shares are of its weight inside VASP's PAW spheres, and another division would give other shares.", "zero_of_the_shifts": "The blank only adds HfO₂ to HfO₂, which should shift nothing, yet its vacuum step lies 0.26 ± 0.05 V from that of the stack with no layer, for an unknown cause. So the zero of these shifts is unsure by about that much, and those from the blank were mostly more negative than the measured ones.", "left_out_of_the_mean_because": "the gap was under 0.2 eV", "r2SCAN": {"vacuum_step_hafnia_less_silica_eV": -3.858, "slab_gap_eV": 0.021, "highest_filled_state_shares": {"O": 0.94, "Si": 0.0, "Hf": 0.0, "Tc": 0.01, "Yb": 0.04}, "lowest_empty_state_shares": {"O": 0.37, "Si": 0.01, "Hf": 0.01, "Tc": 0.57, "Yb": 0.04}, "threshold_shift_V": 2.443, "largest_force_left_eV_per_angstrom": 0.325, "dopants": {"Tc": {"effective_coordination_number": 3.78, "oxygen_bond_angstrom": 1.714, "share_of_its_oxygens_on_Si": 0.13, "share_of_its_oxygens_on_Hf": 0.2}, "Yb": {"effective_coordination_number": 4.47, "oxygen_bond_angstrom": 2.128, "share_of_its_oxygens_on_Si": 0.56, "share_of_its_oxygens_on_Hf": 0.19}}, "Si_O_Si_bridges": 43, "oxygens_on_one_Si": 10, "O_O_bonds": 0}, "structure_from_the_learned_potentials": {"cell_angstrom": [10.5, 10.5, 31.0], "elements": "O O O O O Si Si O Si Si Si O Si Si O O O Si O Si Si O O Si Si Si O O O O O Si O O O O O O O O Si O O O Si O O O O O O O O Si O O O Si Si O Si Si Si O Si O Si O O O O O Hf O O O Hf O Hf O O O O O O O Hf O O O Hf Hf O O O O Hf O O O O O O Hf Hf O Hf O Hf O O Hf O O Hf Hf O O Hf O Hf O Hf O Hf O Hf O O Hf O Hf O O Hf O O O O O O O Hf Hf Tc Yb O O O O O O Tc O Yb O O O Yb O O O O O O O O Yb Tc Tc O O", "tags": "1010110000001111001011010011000100110011101000010101110010110100101101102112222212121122122122212121111111122221112221122112111222121212212112111111111111111111111111111111", "positions_angstrom": [[0.112, 5.809, 12.699], [6.463, 9.793, 5.417], [7.433, 5.976, 12.88], [7.145, 3.904, 5.798], [4.968, 5.1, 12.163], [9.301, 0.78, 9.17], [5.062, 9.721, 6.255], [4.737, 3.018, 6.341], [2.286, 0.317, 6.335], [1.471, 7.931, 7.604], [6.609, 5.971, 8.69], [3.157, 4.156, 8.071], [2.87, 7.528, 14.424], [0.219, 5.781, 11.12], [10.125, 7.331, 10.793], [1.649, 7.274, 15.597], [5.326, 6.929, 8.316], [5.747, 4.28, 6.533], [2.574, 8.904, 13.734], [3.699, 2.698, 7.531], [0.348, 8.747, 10.363], [5.169, 2.268, 11.397], [3.79, 0.089, 5.699], [3.907, 4.747, 13.333], [8.681, 3.822, 6.366], [6.807, 9.943, 8.684], [1.33, 8.247, 9.178], [6.485, 9.073, 9.964], [4.597, 8.189, 6.146], [6.177, 4.528, 8.084], [0.676, 4.201, 8.71], [3.968, 2.031, 10.29], [8.748, 3.639, 7.986], [8.982, 10.395, 5.478], [7.63, 2.418, 17.708], [6.727, 5.862, 10.284], [1.889, 9.407, 7.046], [8.011, 6.479, 7.97], [9.734, 2.17, 9.894], [7.668, 0.763, 9.112], [2.13, 4.28, 9.397], [4.516, 2.015, 8.75], [2.736, 3.719, 13.01], [9.978, 0.842, 7.694], [9.97, 1.032, 6.078], [5.452, 10.163, 7.794], [8.366, 7.775, 5.655], [2.68, 3.036, 10.285], [2.732, 6.909, 7.352], [1.134, 9.351, 11.617], [0.962, 0.732, 5.471], [1.137, 0.623, 13.662], [3.559, 0.605, 11.017], [1.094, 9.592, 13.233], [9.45, 2.54, 5.719], [2.49, 1.681, 7.208], [3.154, 6.203, 13.664], [7.912, 9.303, 5.996], [6.548, 8.924, 11.597], [8.022, 8.747, 12.139], [9.066, 6.73, 6.71], [6.226, 6.094, 11.849], [4.341, 6.862, 7.006], [4.889, 5.607, 6.101], [4.721, 0.869, 12.218], [9.337, 5.275, 6.028], [9.753, 3.681, 9.276], [5.846, 10.232, 12.241], [0.046, 7.358, 7.04], [1.735, 5.498, 10.454], [9.579, 4.765, 10.47], [7.828, 9.237, 7.63], [9.491, 9.374, 24.043], [1.449, 5.891, 21.675], [5.874, 10.072, 15.561], [0.104, 0.624, 23.763], [6.823, 7.623, 25.134], [5.672, 2.374, 25.573], [4.232, 2.372, 24.054], [2.863, 9.365, 25.516], [4.635, 2.317, 18.162], [0.419, 5.874, 25.579], [8.798, 4.801, 17.161], [5.672, 5.877, 25.573], [0.716, 4.602, 15.687], [9.224, 2.466, 21.898], [6.824, 4.124, 25.139], [2.862, 5.868, 25.527], [3.849, 0.495, 19.863], [0.105, 4.122, 23.766], [9.489, 2.374, 24.046], [2.543, 7.68, 21.443], [2.826, 0.622, 23.568], [5.352, 4.122, 23.757], [2.863, 2.364, 25.532], [3.943, 5.886, 21.96], [9.49, 5.874, 24.042], [6.396, 7.545, 19.933], [0.42, 2.371, 25.583], [7.682, 9.354, 17.844], [6.708, 2.402, 21.58], [3.952, 2.323, 21.809], [1.394, 9.509, 21.471], [5.177, 2.282, 20.113], [0.042, 5.95, 20.19], [9.178, 7.595, 19.935], [10.375, 9.302, 20.071], [5.353, 7.62, 23.748], [4.235, 5.87, 24.053], [2.829, 7.61, 23.567], [8.111, 2.378, 25.511], [7.817, 7.602, 21.433], [6.688, 9.333, 21.695], [8.979, 4.032, 19.696], [1.572, 7.619, 25.152], [1.57, 4.119, 25.159], [8.079, 4.124, 23.554], [10.451, 9.332, 17.964], [5.171, 5.905, 20.366], [8.079, 0.628, 23.554], [6.82, 0.624, 25.136], [9.239, 5.789, 21.811], [2.561, 0.658, 21.428], [8.111, 9.374, 25.504], [2.546, 4.139, 21.449], [3.961, 4.219, 20.013], [7.799, 0.596, 21.416], [2.827, 4.112, 23.575], [0.421, 9.372, 25.58], [4.236, 9.37, 24.045], [3.198, 10.26, 16.423], [1.572, 0.62, 25.154], [9.274, 0.662, 20.011], [0.108, 7.624, 23.758], [7.81, 4.108, 21.476], [5.672, 9.374, 25.566], [8.111, 5.878, 25.506], [9.197, 9.334, 21.844], [8.082, 7.622, 23.551], [1.317, 1.019, 19.552], [8.931, 7.772, 15.946], [5.35, 0.624, 23.752], [10.477, 2.393, 20.29], [5.259, 9.294, 20.232], [7.627, 4.047, 18.084], [2.466, 2.074, 14.203], [6.663, 5.814, 21.754], [6.35, 0.562, 19.935], [6.193, 4.759, 17.386], [10.465, 8.701, 13.91], [4.192, 1.104, 13.7], [3.953, 9.379, 21.877], [4.632, 9.288, 16.331], [2.592, 2.556, 16.36], [9.097, 7.27, 13.138], [3.922, 7.553, 20.001], [9.841, 9.915, 9.846], [0.244, 6.145, 17.957], [2.805, 1.255, 17.951], [1.403, 2.367, 21.736], [2.828, 5.412, 17.288], [9.026, 0.06, 15.821], [4.184, 7.752, 15.489], [4.602, 4.261, 14.725], [5.023, 9.029, 17.984], [6.5, 4.206, 19.766], [5.613, 7.622, 11.908], [4.257, 3.85, 16.66], [9.037, 9.233, 16.839], [1.287, 5.851, 16.626], [1.169, 7.626, 19.916], [1.062, 4.121, 19.906]]}, "structure_after_r2SCAN": {"cell_angstrom": [10.5, 10.5, 31.0], "elements": "O O O O O Si Si O Si Si Si O Si Si O O O Si O Si Si O O Si Si Si O O O O O Si O O O O O O O O Si O O O Si O O O O O O O O Si O O O Si Si O Si Si Si O Si O Si O O O O O Hf O O O Hf O Hf O O O O O O O Hf O O O Hf Hf O O O O Hf O O O O O O Hf Hf O Hf O Hf O O Hf O O Hf Hf O O Hf O Hf O Hf O Hf O Hf O O Hf O Hf O O Hf O O O O O O O Hf Hf Tc Yb O O O O O O Tc O Yb O O O Yb O O O O O O O O Yb Tc Tc O O", "tags": "1010110000001111001011010011000100110011101000010101110010110100101101102112222212121122122122212121111111122221112221122112111222121212212112111111111111111111111111111111", "positions_angstrom": [[0.142, 5.754, 12.69], [6.463, 9.793, 5.417], [7.485, 5.961, 12.87], [7.145, 3.904, 5.798], [5.018, 5.11, 12.145], [9.296, 0.792, 9.16], [5.062, 9.721, 6.255], [4.737, 3.018, 6.341], [2.286, 0.317, 6.335], [1.471, 7.931, 7.604], [6.609, 5.971, 8.69], [3.157, 4.156, 8.071], [2.954, 7.581, 14.346], [0.24, 5.769, 11.094], [10.134, 7.344, 10.858], [1.789, 7.336, 15.591], [5.326, 6.929, 8.316], [5.747, 4.28, 6.533], [2.677, 8.955, 13.647], [3.699, 2.698, 7.531], [0.336, 8.761, 10.349], [5.198, 2.298, 11.372], [3.79, 0.089, 5.699], [3.897, 4.781, 13.242], [8.681, 3.822, 6.366], [6.807, 9.943, 8.684], [1.314, 8.237, 9.185], [6.523, 9.083, 9.992], [4.597, 8.189, 6.146], [6.177, 4.528, 8.084], [0.676, 4.201, 8.71], [3.976, 2.053, 10.28], [8.748, 3.639, 7.986], [8.982, 10.395, 5.478], [7.575, 2.394, 17.587], [6.753, 5.879, 10.286], [1.889, 9.407, 7.046], [8.011, 6.479, 7.97], [9.739, 2.175, 9.901], [7.664, 0.768, 9.118], [2.133, 4.285, 9.378], [4.516, 2.015, 8.75], [2.711, 3.787, 12.888], [9.978, 0.842, 7.694], [9.97, 1.032, 6.078], [5.452, 10.163, 7.794], [8.366, 7.775, 5.655], [2.683, 3.05, 10.284], [2.732, 6.909, 7.352], [1.13, 9.366, 11.607], [0.962, 0.732, 5.471], [1.12, 0.597, 13.698], [3.57, 0.635, 11.037], [1.147, 9.582, 13.214], [9.45, 2.54, 5.719], [2.49, 1.681, 7.208], [3.175, 6.248, 13.588], [7.912, 9.303, 5.996], [6.573, 8.96, 11.617], [8.041, 8.795, 12.207], [9.066, 6.73, 6.71], [6.274, 6.099, 11.835], [4.341, 6.862, 7.006], [4.889, 5.607, 6.101], [4.75, 0.915, 12.205], [9.337, 5.275, 6.028], [9.75, 3.676, 9.265], [5.85, 10.254, 12.271], [0.046, 7.358, 7.04], [1.747, 5.517, 10.428], [9.576, 4.786, 10.448], [7.828, 9.237, 7.63], [9.329, 9.353, 23.86], [1.333, 5.871, 21.499], [5.924, 10.215, 15.477], [-0.058, 0.603, 23.58], [6.66, 7.602, 24.951], [5.509, 2.353, 25.39], [4.07, 2.351, 23.87], [2.701, 9.344, 25.332], [4.538, 2.255, 18.04], [0.257, 5.853, 25.396], [8.793, 4.74, 17.043], [5.51, 5.856, 25.39], [0.8, 4.708, 15.496], [9.094, 2.46, 21.732], [6.661, 4.104, 24.956], [2.7, 5.848, 25.344], [3.746, 0.46, 19.723], [-0.058, 4.101, 23.583], [9.326, 2.353, 23.862], [2.42, 7.666, 21.27], [2.664, 0.601, 23.385], [5.19, 4.101, 23.574], [2.701, 2.343, 25.349], [3.81, 5.868, 21.789], [9.328, 5.853, 23.859], [6.273, 7.515, 19.779], [0.257, 2.35, 25.4], [7.672, 9.395, 17.667], [6.592, 2.387, 21.405], [3.818, 2.3, 21.648], [1.27, 9.505, 21.304], [5.065, 2.248, 19.958], [-0.069, 5.938, 20.025], [9.058, 7.572, 19.779], [10.254, 9.27, 19.927], [5.191, 7.599, 23.564], [4.072, 5.849, 23.869], [2.667, 7.589, 23.384], [7.948, 2.357, 25.328], [7.685, 7.575, 21.257], [6.568, 9.309, 21.516], [8.876, 4.027, 19.551], [1.409, 7.598, 24.969], [1.408, 4.098, 24.976], [7.917, 4.103, 23.371], [10.43, 9.352, 17.852], [5.051, 5.88, 20.214], [7.917, 0.607, 23.371], [6.658, 0.604, 24.953], [9.105, 5.768, 21.644], [2.434, 0.646, 21.256], [7.948, 9.354, 25.32], [2.417, 4.122, 21.278], [3.848, 4.193, 19.866], [7.674, 0.575, 21.241], [2.665, 4.091, 23.392], [0.258, 9.351, 25.397], [4.074, 9.349, 23.862], [3.254, 10.311, 16.229], [1.41, 0.599, 24.971], [9.182, 0.64, 19.884], [-0.055, 7.604, 23.575], [7.68, 4.092, 21.301], [5.51, 9.353, 25.383], [7.949, 5.857, 25.323], [9.058, 9.305, 21.686], [7.919, 7.601, 23.368], [1.235, 1.034, 19.426], [8.913, 7.755, 15.842], [5.188, 0.603, 23.568], [10.378, 2.373, 20.157], [5.14, 9.273, 20.066], [7.576, 4.026, 17.929], [2.4, 2.148, 14.081], [6.533, 5.792, 21.592], [6.242, 0.539, 19.783], [6.173, 4.754, 17.205], [10.611, 8.604, 13.951], [4.188, 1.204, 13.678], [3.816, 9.354, 21.716], [4.703, 9.368, 16.197], [2.52, 2.558, 16.279], [9.148, 7.262, 13.087], [3.803, 7.533, 19.843], [9.827, 9.927, 9.86], [0.22, 6.139, 17.83], [2.702, 1.191, 17.794], [1.273, 2.348, 21.604], [2.825, 5.373, 17.258], [9.068, 0.025, 15.637], [4.323, 7.825, 15.349], [4.51, 4.267, 14.666], [5.006, 9.079, 17.87], [6.384, 4.189, 19.604], [5.677, 7.632, 11.967], [4.216, 3.831, 16.58], [9.038, 9.236, 16.688], [1.332, 5.886, 16.534], [1.039, 7.616, 19.788], [0.937, 4.099, 19.774]]}, "run_times": ["melt and quench of 2 cells with the learned potential PET-MAD, 64 runs (172 atoms): 3,918 to 6,129 s each on 4 vCPUs (AMD EPYC).", "r²SCAN relaxation in VASP, 125 runs (172 atoms): 1,512 to 23,569 s each on 16 vCPUs (AMD EPYC, Intel Xeon).", "HSE06 single point in VASP, 4 runs (172 atoms): 1,584 to 2,868 s each on 16 vCPUs (AMD EPYC).", "r²SCAN relaxation in VASP, with no result as it passed its time limit, 2 runs: 24,004 s each on 16 vCPUs (AMD EPYC)."]}